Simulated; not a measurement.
{"molecule": "SiH2(PH3)", "what": "The cross section and rate for the ionisation of dihydrido(phosphine)silicon by electrons, with its polarisability, in the gas", "formula": "H5PSi", "ligands": {"PH3": "phosphine"}, "about": "Each species is calculated as one molecule in vacuum, in its lowest form found. Molecules are chosen to fill series, and some have never been made.", "series": ["The ions of MH2(PH3), in the gas", "The ions of SiH2L (L neutral), in the gas"], "method": {"structure": "The lowest form found of the neutral, a singlet, from starts that the learned potential OrbMol-v2 proposed. It was relaxed in ωB97X-D3(BJ), in PySCF.", "cross_section": "The binary-encounter-Bethe (BEB) model of Kim and Rudd (Phys. Rev. A 50, 3954), a formula with no fitted constant, on the binding and kinetic energies of Hartree–Fock orbitals from PySCF 2.15.1. Those are in def2-TZVP. The level with the largest share (96%) of the orbital that ωB97X-D3(BJ)'s ion lacks is moved to ωB97M-V's vertical ionisation energy, as is any that lies above that, and the others keep Hartree–Fock's energies, which are often too deep. The rates depend strongly on those levels, so they're rougher than the peak. It's the total over all the ions that a collision gives, but leaves out excitation followed by autoionisation. Orbitals of like energies are listed together. Atoms beyond Ne have that basis uncontracted, and SBKJC core potentials, after Huo and Kim (Chem. Phys. Lett. 319, 576). Ionisation from those cores is left out.", "on_G₀W₀'s_levels": "The same sum, on ωB97X-D3(BJ)'s orbitals in that basis, with their binding energies from PySCF's G₀W₀ (density-fitted, by analytic continuation), and with no level moved. Each estimates a band of the photoelectron spectrum, without spin–orbit coupling, though beyond about 20 eV a real band often breaks up into satellites. Levels that DFT puts deeper than 40 eV only keep DFT's energies, and are marked so. A level's make-up is Löwdin's, in the free atoms' orbitals.", "dipole_and_polarisability": "ωB97M-V without its VV10 term, in PySCF, with all electrons in x2c-TZVPPall and diffuse functions. The polarisability is the electronic part alone, from the dipole in small static fields."}, "checks_against_measurements": ["On 13 measured peak cross sections of main-group molecules (etchants, CO2 and halides of Si, Ga, Ge and Sn), BEB on Hartree–Fock's levels is off by a mean of 1.54 Å² (20.6%), and it misses the limits that were set beforehand (20% in values, 50% in their differences, and 85% of those with the right sign). Its mean signed error is -9.8%, and its largest is 3.71 Å². Its differences between related molecules are 38% off, and 10 of the 11 that are clearly not zero have the right sign. On those 13, BEB on G₀W₀'s levels is off by 22.7%, and misses the limits too. On 7 more (alcohols, oxides of nitrogen and C2H2), which are too few to judge, the two are off by 12.5% and 20.6%, or 16.1% and 19.5% with a rough value for SiMe4.", "The rates, and the cross sections away from the peak, aren't checked.", "On 240 measured photoelectron bands up to 20 eV, of 50 small closed-shell molecules with no metal (matched in order), G₀W₀ is off by a mean of 0.24 eV (1.6%) and at most 1.0 eV, which passes the limit of 3% that was set beforehand. On 58 measured first bands of closed shells, many with heavy atoms, G₀W₀ is off by a mean of 0.15 eV (1.3%) and at most 0.5 eV, which passes the limit of 3% that was set beforehand. Radicals' aren't checked.", "On 16 measured polarisabilities (of hydrides, halides, three metallocenes and OsO4), ωB97M-V is off by a mean of 0.31 Å³ (3.6%), which passes the limit of 6% that was set beforehand, as do its trends. It had no case like this one, so this counts as unchecked."], "vertical_ionisation_energy_eV": {"ωB97M-V": 8.09, "PBE0-D3(BJ)": 7.97, "r²SCAN-D4": 7.93, "B2GP-PLYP-D3(BJ)": 7.96, "CCSD(T)": 8.08}, "Hartree–Fock_orbitals_[binding_eV,kinetic_eV,electrons]": [[8.0, 11.0, 2, "moved to the ionisation energy"], [11.9, 15.1, 4], [15.9, 16.6, 4], [18.4, 9.7, 2], [25.1, 9.6, 2]], "BEB_cross_section_Å²": {"10 eV": 0.737, "12 eV": 1.46, "15 eV": 2.97, "20 eV": 5.24, "30 eV": 8.07, "50 eV": 9.62, "70 eV": 9.47, "100 eV": 8.65, "200 eV": 6.27, "500 eV": 3.43, "1000 eV": 2.02}, "its_peak": {"eV": 55, "Å²": 9.66}, "BEB_rate_coefficient_for_Maxwellian_electrons_m³_per_s": {"kT = 2 eV": {"value": 8e-16, "with_the_methods'_highest_and_lowest_ionisation_energies": [8e-16, 8.9e-16]}, "kT = 3 eV": {"value": 4.5e-15, "with_the_methods'_highest_and_lowest_ionisation_energies": [4.5e-15, 4.8e-15]}, "kT = 5 eV": {"value": 2.2e-14, "with_the_methods'_highest_and_lowest_ionisation_energies": [2.2e-14, 2.3e-14]}, "kT = 10 eV": {"value": 8.8e-14, "with_the_methods'_highest_and_lowest_ionisation_energies": [8.8e-14, 9e-14]}}, "on_G₀W₀'s_levels": {"G₀W₀_levels_[binding_eV,kinetic_eV,electrons,make-up]": [[8.1, 11.5, 2, "61% Si 3p, 24% Si 3s"], [11.2, 14.6, 2, "62% H 1s, 35% Si 3p"], [11.5, 15.7, 2, "39% P 3p, 27% H 1s"], [15.1, 16.5, 4, "48% H 1s, 46% P 3p"], [16.6, 9.7, 2, "41% Si 3s, 32% H 1s"], [22.4, 9.6, 2, "56% P 3s, 34% H 1s"]], "BEB_cross_section_Å²": {"10 eV": 0.699, "12 eV": 1.54, "15 eV": 3.12, "20 eV": 5.72, "30 eV": 8.77, "50 eV": 10.3, "70 eV": 10.1, "100 eV": 9.21, "200 eV": 6.64, "500 eV": 3.61, "1000 eV": 2.12}, "its_peak": {"eV": 54, "Å²": 10.4}, "BEB_rate_coefficient_for_Maxwellian_electrons_m³_per_s": {"kT = 2 eV": 8.1e-16, "kT = 3 eV": 4.7e-15, "kT = 5 eV": 2.3e-14, "kT = 10 eV": 9.5e-14}, "agreement": "Its first level, at 8.13 eV, is 1% above ωB97M-V's vertical ionisation energy. Its peak is 7% above that on Hartree–Fock's levels, and its rate at kT = 3 eV is 4% above theirs."}, "in_ωB97M-V": {"dipole_moment_D": 3.6, "mean_polarisability_Å³": 10.3}, "atoms_in_ωB97X-D3(BJ)_Å": "Si 0.000 0.000 0.000; H -0.075 -1.183 0.953; H 0.330 1.019 1.080; P 2.255 -0.410 -0.054; H 3.054 -0.621 1.087; H 2.637 -1.529 -0.813; H 3.022 0.579 -0.692", "run_times": ["ωB97X-D3(BJ) relaxations of a neutral species, with its vibrations, and its single points in four functionals and with spin–orbit coupling, and its ions at that structure, its Hartree–Fock orbitals and its dipole in small fields, in PySCF (7 atoms): 109 s on 4 vCPUs (Intel Xeon).", "ωB97X-D3(BJ) single points of a neutral and its cation, with the neutral's Hartree–Fock orbitals and G0W0 levels, in PySCF (7 atoms): 14 s on 4 vCPUs (AMD EPYC)."]}